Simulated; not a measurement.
{"formula": "C4H4CuN3O3", "space_group": "Pnma", "property": "electronic permittivity and Born charges", "method": {"name": "HSE06 perturbation theory, with the ions held, on the structure from r²SCAN+rVV10", "program": "dft", "known_error": "In our tests of HSE06 on 19 crystals without moments, the electronic permittivity was typically 2% from the measured one, and at worst 35% too low, but no tested crystal was molecular or hydrogen-bonded."}, "notes": ["The indices and the reflectance, at normal incidence, hold well below the gap and above the vibrations, and the polarisability is by Clausius and Mossotti's relation. A single permittivity is a mean over directions, and the single index and the reflectance follow from the mean electronic permittivity. The principal indices are listed lowest first, and the birefringence is their spread.", "Tensors have x along a and y in the plane of a and b, and a Born tensor is that of the atom at its site's listed position, with a row for each direction of the field. An element's sites are numbered in the structure's order.", "The structure's stability wasn't tested in HSE06.", "The remaining notes are on the crystal's structure and ground state.", "r²SCAN+rVV10 puts Cu's and Ag's filled d levels too high, so such a compound's gap is typically 0.6 to 1.1 eV too narrow, and can close."], "caution": "Some of these results are doubtful; see the notes after them.", "values": {"electronic_permittivity": 3.45, "refractive_index": 1.86, "principal_refractive_indices": [1.621, 1.733, 2.174], "birefringence": 0.554, "reflectance_below_the_gap": 0.09, "electronic_polarisability_Å3_per_formula_unit": 16.1, "electronic_permittivity_tensor": [[3.0, 0, 0], [0, 4.73, 0], [0, 0, 2.63]], "born_charges_e": [{"site": "Cu", "mean": 0.4, "tensor": [[1.09, 0, -0.18], [0, -0.98, 0], [-0.13, 0, 1.09]]}, {"site": "C1", "mean": 0.01, "tensor": [[0.02, -0.62, 0.07], [-0.18, -0.08, -0.02], [-0.01, 0.15, 0.09]]}, {"site": "C2", "mean": 0.02, "tensor": [[-0.01, -0.57, -0.01], [-0.11, -0.07, 0.16], [0.09, 0.33, 0.13]]}, {"site": "O1", "mean": -1.2, "tensor": [[-2.05, 0, 0.43], [0, -0.32, 0], [0.36, 0, -1.22]]}, {"site": "O2", "mean": -1.21, "tensor": [[-1.79, 0, 0.51], [0, -0.56, 0], [0.48, 0, -1.26]]}, {"site": "O3", "mean": -1.08, "tensor": [[-0.89, 0, -0.34], [0, -0.41, 0], [-0.22, 0, -1.95]]}, {"site": "N1", "mean": 2.07, "tensor": [[3.09, 0, 0.12], [0, 0.2, 0], [0.08, 0, 2.91]]}, {"site": "N2", "mean": 0.16, "tensor": [[-0.05, -0.05, -0.09], [-0.11, 0.88, -0.14], [-0.08, -0.18, -0.34]]}, {"site": "H1", "mean": 0.16, "tensor": [[0.13, -0.01, -0.01], [-0.04, 0.15, -0.05], [0.02, 0.02, 0.2]]}, {"site": "H2", "mean": 0.16, "tensor": [[0.19, 0.01, -0.02], [0, 0.17, 0.04], [0.04, -0.08, 0.14]]}]}, "structure": {"cell": {"a": 8.135, "b": 6.48, "c": 11.394}, "sites": [["Cu", "4c", 0.0748, 0.25, 0.1603], ["C", "8d", 0.0815, 0.1436, 0.8406], ["C", "8d", 0.1801, 0.6437, 0.0856], ["O", "4c", 0.118, 0.25, 0.3537], ["O", "4c", 0.3569, 0.25, 0.1812], ["O", "4c", 0.4447, 0.25, 0.0002], ["N", "4c", 0.4728, 0.25, 0.1068], ["N", "8d", 0.0523, 0.5341, 0.1276], ["H", "8d", 0.1889, 0.0567, 0.814], ["H", "8d", 0.215, 0.0597, 0.5524]], "relaxed_in": "r²SCAN+rVV10", "starting_structure": "a measured one from the Crystallography Open Database"}, "ground_state": {"method": "r²SCAN+rVV10", "program": "dft", "energy_above_hull_meV_per_atom": 481, "magnetic_order": "none"}, "notes_on_the_results": {"notes": ["Light that passes straight through the layers has indices of 1.733 and 2.174, which differ by 0.442.", "Where the gap without exact exchange is narrow or closed, as it is here, HSE06's electronic permittivity can be far off.", "The remaining notes are on the crystal's structure and ground state.", "Its volume ends 5% smaller than in the measured structure from which it began. The calculation leaves out thermal and zero-point expansion."]}, "run_times": {"this_property": ["HSE06 single point (60 atoms, 18 k-points): 78 s on 16 vCPUs (Intel Xeon).", "HSE06 DFPT permittivity and Born charges with their ground state (60 atoms, 18 k-points, further k-points of its own for the field's response): 7.3 min on 32 vCPUs (Intel Xeon).", "Together these used 4.2 vCPU-hours."]}}